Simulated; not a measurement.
{"formula": "VSbF2", "space_group": "C2/m", "property": "Bader charges", "method": {"name": "r²SCAN+U+rVV10 (U = 1 eV on V), with Bader's analysis of the density", "program": "our DFT code", "known_error": "In our tests on over 100 crystals, our DFT code's and VASP's mean charges of an element differed by 0.01 e in the median, and by about 0.3 e at most, in perchlorates, where our DFT code's match a calculation with all the electrons."}, "notes": ["A Bader charge is not an oxidation state: in a salt it's usually smaller, and in an alloy it also counts how the atoms share the space.", "Our own script averages the atoms' charges, and gives any maximum of the density on a bond between two like atoms of a non-metal or metalloid to those atoms.", "Electrons between the atoms, as in an electride, count as an atom's unless the density has a maximum there.", "The values leave out spin–orbit coupling.", "The remaining notes are on the crystal's structure and ground state.", "r²SCAN+U+rVV10 can choose the wrong magnetic order, or give one to a crystal that really has none.", "With a U, an order of the d orbitals can distort a crystal far more than it really does."], "caution": "The crystal's structure or ground state is in some doubt; see the notes after the results.", "values": {"mean_charges_e": {"V": 1.61, "Sb": 0.03, "F": -0.82}, "mean_basin_volumes_Å3": {"V": 10.7, "Sb": 35.3, "F": 13.9}}, "structure": {"cell": {"a": 5.41, "b": 3.229, "c": 8.44, "beta": 91.14}, "sites": [["V", "2a", 0, 0, 0], ["Sb", "2c", 0, 0, 0.5], ["F", "4i", 0.3419, 0, 0.1158]], "relaxed_in": "r²SCAN+U+rVV10 (U = 1 eV on V)", "starting_structure": "a calculated one from the Alexandria database"}, "ground_state": {"method": "r²SCAN+U+rVV10", "program": "our DFT code", "energy_above_hull_meV_per_atom": 294, "magnetic_order": "antiferromagnetic"}, "notes_on_the_results": {"notes": ["The remaining notes are on the crystal's structure and ground state.", "The crystal's relaxation began in space group R-3m with 4 atoms in the primitive cell, and didn't keep that symmetry.", "The crystal comes out as a metal with its U, which suits insulators: a U favours moments, and an order of charges or orbitals that would open a gap can be missed."]}, "run_times": {"this_property": ["Our DFT code, r²SCAN+U+rVV10 single point with Bader charges (8 atoms, 1,728 k-points, spin-polarised): 95 s on 16 vCPUs (AMD EPYC)."]}}